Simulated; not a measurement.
{"formula": "Tl2Y2PaS6", "space_group": "C2/m", "property": "Bader charges", "method": {"name": "r²SCAN+rVV10, with Bader's analysis of the density", "program": "our DFT code", "known_error": "In our tests on over 100 crystals, our DFT code's and VASP's mean charges of an element differed by 0.01 e in the median, and by about 0.3 e at most, in perchlorates, where our DFT code's match a calculation with all the electrons."}, "notes": ["A Bader charge is not an oxidation state: in a salt it's usually smaller, and in an alloy it also counts how the atoms share the space.", "Our own script averages the atoms' charges, and gives any maximum of the density on a bond between two like atoms of a non-metal or metalloid to those atoms.", "The values leave out spin–orbit coupling.", "The remaining notes are on the crystal's structure and ground state.", "Few compounds of Pa have been made, so a missing competing phase is likelier than usual.", "A partly filled 5f shell has several states in r²SCAN, and a calculation can end in one that is up to 0.1 eV per atom above the lowest, with another gap and another ranking of the magnetic orders.", "r²SCAN puts the filled 5f levels of protactinium too high and the empty ones too low, so the real gap may be much wider than r²SCAN's.", "With spin–orbit coupling a gap in r²SCAN+rVV10 is usually too narrow, so it needn't be nearer the real one than the gap without.", "r²SCAN+rVV10 can choose the wrong magnetic order, or give one to a crystal that really has none."], "caution": "The crystal's structure or ground state is in some doubt; see the notes after the results.", "values": {"mean_charges_e": {"Tl": 0.64, "Y": 2.02, "Pa": 2.23, "S": -1.26}, "mean_basin_volumes_Å3": {"Tl": 31.7, "Y": 14.5, "Pa": 20.1, "S": 31.7}}, "structure": {"cell": {"a": 6.936, "b": 12.026, "c": 7.816, "beta": 107.35}, "sites": [["Tl", "4g", 0, 0.1677, 0], ["Y", "4h", 0, 0.3336, 0.5], ["Pa", "2c", 0, 0, 0.5], ["S", "4i", 0.2639, 0, 0.3014], ["S", "8j", 0.2309, 0.1666, 0.6975]], "relaxed_in": "r²SCAN+rVV10", "starting_structure": "a calculated one from the Alexandria database"}, "ground_state": {"method": "r²SCAN+rVV10", "program": "our DFT code", "energy_above_hull_meV_per_atom": 38, "magnetic_order": "ferromagnetic", "kind_of_order_is_decided_in_this_method": false}, "notes_on_the_results": {"notes": ["The basins leave out 3% of the cell, where the density is under 0.001 electrons per bohr³.", "The remaining notes are on the crystal's structure and ground state.", "The ground state's moments on protactinium are the spins alone, without the orbital moments that spin–orbit coupling brings. The real moments on protactinium, and their order, may be quite different, or they may vanish.", "The magnetic order is undecided, since the lowest states are too close to rank with confidence."]}, "run_times": {"this_property": ["Our DFT code, r²SCAN+rVV10 single point with Bader charges (11 atoms, 160 k-points, spin-polarised): 47 s on 16 vCPUs (Intel Xeon)."]}}